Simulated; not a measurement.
{"formula": "CaY2Ni9", "space_group": "R3m", "property": "electric field gradients and quadrupole couplings", "method": {"name": "r²SCAN", "program": "our DFT code", "known_error": "In our tests on 74 crystals, none a known magnet or with a U, 83 quadrupole couplings lay typically 10% from the measured ones, but small ones can be far off, and in four salts with nearly degenerate d orbitals Fe's Mössbauer splittings were mostly 1.6 to 3 times too large."}, "notes": ["The gradients are for atoms at rest. Vzz is the tensor's principal value of largest size. A coupling is the size of eQVzz/h, for the isotope's tabulated quadrupole moment Q (Stone, IAEA, INDC(NDS)-0833, 2021). A site's number counts its element's sites in the structure's order.", "The gradients are those of the magnetic state, whose order, uneven filling of the orbitals or slight distortion can give a site a gradient or an asymmetry that the structure's symmetry forbids. Where it makes a site's atoms differ, the largest is given. An NQR line leaves out the hyperfine field of that order, which would split it."], "caution": "Some of these results are doubtful; see the notes after them.", "values": {"sites": {"Ca": {"Vzz_1e21_V_per_m2": -0.09, "asymmetry": 0.0, "Vzz_axis": "along c", "isotope": "43Ca", "quadrupole_coupling_size_MHz": 0.09, "highest_NQR_line_MHz": 0.019}, "Y1": {"Vzz_1e21_V_per_m2": 7.74, "asymmetry": 0.0}, "Y2": {"Vzz_1e21_V_per_m2": -0.86, "asymmetry": 0.0}, "Ni1": {"Vzz_1e21_V_per_m2": 0.85, "asymmetry": 0.0, "isotope": "61Ni", "quadrupole_coupling_size_MHz": 3.34, "highest_NQR_line_MHz": 1.67}, "Ni2": {"Vzz_1e21_V_per_m2": -2.93, "asymmetry": 0.0, "isotope": "61Ni", "quadrupole_coupling_size_MHz": 11.5, "highest_NQR_line_MHz": 5.74}, "Ni3": {"Vzz_1e21_V_per_m2": 0.8, "asymmetry": 0.0, "isotope": "61Ni", "quadrupole_coupling_size_MHz": 3.12, "highest_NQR_line_MHz": 1.56}, "Ni4": {"Vzz_1e21_V_per_m2": -2.59, "asymmetry": 0.51, "isotope": "61Ni", "quadrupole_coupling_size_MHz": 10.1, "highest_NQR_line_MHz": 5.28}, "Ni5": {"Vzz_1e21_V_per_m2": -1.74, "asymmetry": 0.31, "isotope": "61Ni", "quadrupole_coupling_size_MHz": 6.8, "highest_NQR_line_MHz": 3.46}}}, "structure": {"cell": {"a": 4.923, "c": 24.166}, "sites": [["Ca", "3a", 0, 0, 0], ["Y", "3a", 0, 0, 0.1383], ["Y", "3a", 0, 0, 0.2799], ["Ni", "3a", 0, 0, 0.4725], ["Ni", "3a", 0, 0, 0.6396], ["Ni", "3a", 0, 0, 0.8067], ["Ni", "9b", 0.1664, 0.8336, 0.5536], ["Ni", "9b", 0.1668, 0.8332, 0.3923]], "relaxed_in": "r²SCAN", "starting_structure": "a guess, made by putting other elements into another crystal's structure, and relaxing or resizing it with learned potentials"}, "ground_state": {"method": "r²SCAN", "program": "our DFT code", "energy_above_hull_meV_per_atom": 6, "magnetic_order": "ferromagnetic", "kind_of_order_is_decided_in_this_method": false}, "notes_on_the_results": {"notes": ["At Ca, a coarser mesh of k-points changes the gradient by 6%.", "The gradient at Ni1, Ni2, Ni3, Ni4 and Ni5 is less sure than the known error says. In our repeats of gradients over 0.3 × 10²¹ V/m² that passed our other checks, our DFT code's and VASP's sizes differed by over a quarter at 17 of 48 sites of Ni and 12 of 44 of Ir, against 4% of all others.", "At Y1, Y2, Ni1, Ni2, Ni3, Ni4 and Ni5, a coarser mesh of k-points may change the gradient by up to a quarter, or by 0.04 × 10²¹ V/m² where it is small.", "The remaining notes are on the crystal's structure and ground state.", "Learned potentials relaxed some other structures of this formula and put them higher, and DFT didn't calculate them, so one may still be lower.", "The magnetic order is undecided, since the lowest states are too close to rank with confidence. DFT often gives a metal weak moments that the real one lacks, so this one's may not be real."]}, "run_times": {"this_property": ["Our DFT code, r²SCAN single point with electric field gradients, 2 runs (12 atoms, spin-polarised): 45 s (500 k-points) and 98 s (1,323 k-points) on 16 vCPUs (AMD EPYC)."]}}